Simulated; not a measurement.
{"formula": "BaCaLa2Pt", "space_group": "P4/mmm", "property": "electric field gradients and quadrupole couplings", "method": {"name": "r²SCAN", "program": "dft", "known_error": "These runs use's own PAW data, which differ from the ground state's."}, "notes": ["The gradients are for atoms at rest. Vzz is the tensor's principal value of largest size. A coupling is the size of eQVzz/h, for the isotope's tabulated quadrupole moment Q (Stone, IAEA, INDC(NDS)-0833, 2021).", "Spin–orbit coupling is left out, which can move the gradients at and beside Pt. In our tests it moved some heavy elements' by next to nothing, and Bi's in Bi₂Se₃ by over half.", "We haven't compared a gradient at Pt with measurement, so the known error doesn't cover it."], "caution": "Some of these results are doubtful; see the notes after them.", "values": {"sites": {"Ba": {"Vzz_1e21_V_per_m2": 0.81, "asymmetry": 0.0, "isotope": "137Ba", "quadrupole_coupling_size_MHz": 4.61, "highest_NQR_line_MHz": 2.3}, "Ca": {"Vzz_1e21_V_per_m2": -6.36, "asymmetry": 0.0, "isotope": "43Ca", "quadrupole_coupling_size_MHz": 6.27, "highest_NQR_line_MHz": 1.34}, "La": {"Vzz_1e21_V_per_m2": -11.9, "asymmetry": 0.23, "isotope": "139La", "quadrupole_coupling_size_MHz": 59.1, "highest_NQR_line_MHz": 12.6}, "Pt": {"Vzz_1e21_V_per_m2": -41.6, "asymmetry": 0.0, "Vzz_axis": "along c (towards a neighbouring Ca)"}}}, "structure": {"cell": {"a": 5.776, "c": 5.988}, "sites": [["Ba", "1a", 0, 0, 0], ["Ca", "1c", 0.5, 0.5, 0], ["La", "2e", 0, 0.5, 0.5], ["Pt", "1d", 0.5, 0.5, 0.5]], "relaxed_in": "r²SCAN", "starting_structure": "a calculated one from the Alexandria database"}, "ground_state": {"method": "r²SCAN", "program": "dft", "energy_above_hull_meV_per_atom": null, "magnetic_order": null}, "notes_on_the_results": {"notes": ["By Löwdin's projections in the DFT code, Pt's d orbitals hold 8.96 electrons, and dxy + dx²−y² − (dxz + dyz)/2 − dz² is −0.13, with z along the axis of Vzz. These counts move charge from anions to cations, so they compare only between sites with like neighbours, and to about 0.03 electron. A positive imbalance makes Vzz more positive, but uneven p orbitals, which aren't counted, often outweigh it.", "The gradient at Pt is what is left of large parts that cancel.", "At Ba, Ca and La, a coarser mesh of k-points may change the gradient by up to a quarter, or by 0.04 × 10²¹ V/m² where it is small.", "The remaining notes are on the crystal's structure and ground state.", "We don't give the energy above the hull, which is in doubt."]}, "run_times": {"this_property": ["r²SCAN single point with electric field gradients (5 atoms, 2,016 k-points): 1.7 min on 4 vCPUs (Intel Xeon).", "r²SCAN single point with electric field gradients on a coarser k-mesh as a check (5 atoms, 896 k-points): 27 s on 4 vCPUs (Intel Xeon).", "r²SCAN single point (5 atoms, 432 k-points): 21 s on 4 vCPUs (AMD EPYC).", "Together these used 10 vCPU-minutes."]}}